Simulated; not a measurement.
{"formula": "Ag2ZnF5", "space_group": "Cc", "property": "surface energy and band edges", "of": {"face": "(1 0 0)", "terminations": ["half a plane of F, with Ag at 1.35 Å beneath it as cut", "half a plane of F, with Ag at 0.57 Å beneath it as cut"]}, "method": {"name": "r²SCAN on a slab, with HSE06 for the band edges that are marked so", "program": "dft", "known_error": "Magnets with a gap are untested, and on ten faces of other crystals ionisation energies were on average 0.8 eV too low in r²SCAN and 0.4 eV off in HSE06, and up to 1.7 and 1.1 too low."}, "notes": ["The slab was started in the crystal's magnetic order, and no other was tried at the face.", "The band edges given are the crystal's own.", "The surface stress is rough: in our test on one face of a metal, it went from 0.8 to 1.9 N/m with the mesh and the thickness.", "The moments are sizes, for each element's outermost atoms, however deep those lie. Each is within a sphere whose radius is about 0.4 of its atom's shortest bond, so a change in that bond at the face changes the value by that alone.", "The cut leaves half of one plane on each side, and a face that ends in a whole plane can have very different values.", "The cut breaks 14.7 Ag–F (2.08 to 2.56 Å) and 2.4 Zn–F (2.33 Å) bonds per nm², for the two new faces together.", "The slab's two sides differ, so its energy and stress are their means, and any pair of numbers is in the order of the terminations.", "The slab's atoms weren't shaken in DFT, so any distortion that orders the orbitals at the face may have been missed. In our tests with a U on six faces whose ions have a choice of orbitals, shaking lowered two surface energies, by 12 and 23%.", "The slab is bare and stoichiometric. A learned potential (PET-OMat) chose its cut and starting positions, from which r²SCAN relaxed it, with its middle held. A reconstruction may have been missed.", "The remaining notes are on the crystal's structure and ground state.", "r²SCAN can choose the wrong magnetic order, or give one to a crystal that really has none."], "caution": "Some of these results are doubtful; see the notes after them.", "structure": {"cell": {"a": 11.862, "b": 5.494, "c": 7.433, "beta": 116.28}, "sites": [["Ag", "4a", 0, 0.0047, 0], ["Ag", "4a", 0.18, 0.4784, 0.8236], ["Zn", "4a", 0.3155, 0.0116, 0.1145], ["F", "4a", 0.1269, 0.1952, 0.4358], ["F", "4a", 0.1946, 0.2744, 0.0996], ["F", "4a", 0.2946, 0.131, 0.845], ["F", "4a", 0.3782, 0.3048, 0.5863], ["F", "4a", 0.4706, 0.2189, 0.2335]], "relaxed_in": "r²SCAN", "starting_structure": "a calculated one from the Alexandria database", "slab": {"atoms": 96, "thickness_A": 16.0, "surface_cell": {"a": 5.49, "b": 14.87, "gamma": 90.0}}}, "values": {"mean_surface_energy_J_per_m2": 0.39, "ionisation_energy_eV": [7.48, 6.78], "electron_affinity_eV": [7.18, 6.48], "ionisation_energy_hse06_eV": [7.93, 7.04], "electron_affinity_hse06_eV": [7.2, 6.31], "work_function_eV": [7.29, 6.58], "mean_tensile_surface_stress_averaged_over_directions_N_per_m": 0.0, "outer_atoms_move_out_from_slab_middle_A": [{"F": {"least": -0.22, "greatest": 0.82}}, {"F": {"least": -0.79, "greatest": -0.4}}], "moment_within_spheres_of_topmost_atoms_μB": [{"Ag": 0.15}, {"Ag": {"least": 0.04, "greatest": 0.43}}], "their_moment_within_spheres_in_the_crystal_μB": [{"Ag": 0.32}, {"Ag": 0.28}]}, "ground_state": {"method": "r²SCAN", "program": "dft", "energy_above_hull_meV_per_atom": 39, "magnetic_order": "ferromagnetic", "kind_of_order_is_decided_in_this_method": false}, "notes_on_the_results": {"notes": ["Relaxing forms new Ag–F bonds of 1.95 Å in place of severed ones.", "It moves F atoms by up to 2.6 Å, so the values are of a face that has rearranged, and may no longer end as it was cut.", "The slab has no gap. That may be because its faces have states of their own or charge passes between them, but also because its d or f electrons have filled other orbitals than in the crystal, so all its values are doubtful.", "HSE06 was run on a mesh that is coarse for a slab with no gap, so its band edges are less sure.", "Another cut of this face gives 0.33 J/m², as the mean of its two sides.", "The remaining notes are on the crystal's structure and ground state.", "The magnetic order is undecided, since the lowest states are too close to rank with confidence.", "Without a U, the gap in r²SCAN of a compound with moments on an open d shell can be several times too narrow."]}, "run_times": {"this_property": ["The learned potential PET-OMat, first guess at the structure, which DFT may not use (16 atoms): 12 s on 4 vCPUs (AMD EPYC).", "The learned potential PET-OMat, screening and relaxations of candidate slabs, 3 runs (at most 96 atoms): from 73 s (1 face) to 12 min (15 faces) on 16 vCPUs, summing to 14 min.", "r²SCAN single point, 38 runs (spin-polarised): from 24 s (32 atoms, 12 k-points, cell with vacuum) to 14 min (96 atoms, 40 k-points, cell with vacuum) on 16 vCPUs (AMD EPYC), summing to 2.5 h.", "r²SCAN relaxation in a fixed cell, 18 runs (spin-polarised, cell with vacuum): from 41 s (32 atoms, 15 k-points, 6 steps) to 22 min (96 atoms, 21 k-points, 13 steps) on 16 vCPUs (AMD EPYC), summing to 86 min.", "HSE06 single point with band energies, 2 runs (16 atoms, 36 k-points, bands at 6 k-points, spin-polarised): 64 to 78 s each on 16 vCPUs (AMD EPYC).", "PBEsol+U single point, 2 runs (16 atoms, 12 k-points, spin-polarised): 14 to 15 s each on 4 vCPUs (AMD EPYC).", "PBEsol+U search for the lowest filling of the orbitals (16 atoms, 12 k-points, spin-polarised, light settings): 18 s on 4 vCPUs (AMD EPYC).", "HSE06 single point with band energies (16 atoms, 36 k-points, bands at 16 k-points, spin-polarised): 1.8 min on 16 vCPUs (AMD EPYC).", "r²SCAN single point with band energies (16 atoms, 36 k-points, bands at 1 k-point, spin-polarised): 23 s on 4 vCPUs (AMD EPYC).", "r²SCAN single point with band energies, 3 runs (spin-polarised): from 14 s (16 atoms, 100 k-points, bands at 1 k-point) to 14 min (96 atoms, 40 k-points, bands at 17 k-points, cell with vacuum) on 16 vCPUs (AMD EPYC), summing to 20 min.", "HSE06 single point, 4 runs (spin-polarised, cell with vacuum): from 3.4 min (32 atoms, 12 k-points) to 21 min (64 atoms, 8 k-points) on 16 vCPUs (AMD EPYC), summing to 33 min.", "Together these used 82 vCPU-hours.", "These runs were for 6 cuts of its faces together."]}}